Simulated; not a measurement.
{"formula": "SiO2", "space_group": "P4_2/mnm", "property": "Bader charges", "method": {"name": "r²SCAN, with Bader's analysis of the density", "program": "our DFT code", "known_error": "In our tests on over 100 crystals, our DFT code's and VASP's mean charges of an element differed by 0.01 e in the median, and by about 0.3 e at most, in perchlorates, where our DFT code's match a calculation with all the electrons."}, "notes": ["A Bader charge is not an oxidation state: in a salt it's usually smaller, and in an alloy it also counts how the atoms share the space.", "Our own script averages the atoms' charges, and gives any maximum of the density on a bond between two like atoms of a non-metal or metalloid to those atoms.", "The remaining notes are on the crystal's structure and ground state.", "The measured crystal that matches it was made under high pressure, and may be only metastable at normal pressure.", "A real form can lie above another if it is made at high pressure or temperature. DFT can also misrank two forms, as r²SCAN puts rutile above anatase, and hcp Co above bcc.", "The gap in r²SCAN is typically 20 to 30% too narrow, by our tests."], "caution": "The crystal's structure or ground state is in some doubt; see the notes after the results.", "values": {"mean_charges_e": {"Si": 3.35, "O": -1.67}, "mean_basin_volumes_Å3": {"Si": 2.5, "O": 10.4}}, "structure": {"cell": {"a": 4.185, "c": 2.669}, "sites": [["Si", "2a", 0, 0, 0], ["O", "4f", 0.3061, 0.3061, 0]], "relaxed_in": "r²SCAN", "starting_structure": "a measured one from the Crystallography Open Database"}, "ground_state": {"method": "r²SCAN", "program": "our DFT code", "energy_above_hull_meV_per_atom": 143, "magnetic_order": "none"}, "notes_on_the_results": {"notes": ["The remaining notes are on the crystal's structure and ground state.", "The crystal lies 143 meV per atom above another structure of this formula, a measured one (COD 9005017) in space group P3_221."]}, "run_times": {"this_property": ["Our DFT code, r²SCAN single point with Bader charges (6 atoms, 784 k-points): 9 s on 4 vCPUs (AMD EPYC)."]}}